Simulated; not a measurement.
{"formula": "RbH", "space_group": "Fm-3m", "property": "phonon spectrum", "method": {"name": "harmonic phonons by finite displacements in r²SCAN+rVV10", "program": "The DFT code for the forces and phonopy 4.13 for the interpolation, with our own scripts for the force constants and sums", "known_error": "In our tests of r²SCAN on insulators without moments, the highest optical frequency at Γ, without any longitudinal shift, was typically 1.3% from the measured one (91 crystals) and the entropy at 298 K 1.2% (62), with nine in ten within about 6 and 4%, but one soft polar mode was 30% too low."}, "notes": ["The force constants are from frozen waves at 11 distinct wavevectors, on a superlattice that is at least 20 Å across.", "The LO–TO splitting is from Born charges and ε∞ found by perturbation theory with r²SCAN.", "The optical frequencies at Γ are without the shift of the longitudinal modes.", "The sums over the modes are given whether or not the crystal survives to each temperature, and leave out anharmonicity and thermal expansion.", "An instability between the calculated wavevectors could be missed, as could a weak one to a uniform strain.", "The Debye temperature is that of a Debye spectrum with the same mean frequency, and can lie far from the usual one, which rests on the sound waves.", "The dispersion's lines are in the reciprocal axes of the conventional cell, and run from Γ up to the wave that doubles the primitive cell. A point with * is interpolated, which is least sure for the lowest branches, and can make a real mode imaginary. At ζ = 0 the longitudinal modes have their shift for that direction.", "The remaining notes are on the crystal's structure and ground state.", "The gap in r²SCAN+rVV10 is typically 20 to 30% too narrow, by our tests."], "caution": "The crystal's structure or ground state is in some doubt; see the notes after the results.", "structure": {"cell": {"a": 5.948}, "sites": [["Rb", "4a", 0, 0, 0], ["H", "4b", 0.5, 0.5, 0.5]], "relaxed_in": "r²SCAN+rVV10", "starting_structure": "a measured one, of the deuterated compound, from the Crystallography Open Database"}, "values": {"has_imaginary_modes": false, "highest_frequency_cm-1": 766, "optical_frequencies_at_gamma_cm-1": [469, 469, 469], "highest_longitudinal_frequency_at_gamma_cm-1": 766, "frequencies_at_zone_boundary_cm-1": {"X": [50, 50, 90, 513, 513, 605], "L": [55, 55, 93, 533, 533, 754]}, "dispersion_cm-1": {"(ζ, 0, 0)": {"ζ = 0": [0, 0, 0, 469, 469, 766], "ζ = 1/4*": [21, 21, 44, 478, 478, 757], "ζ = 1/2": [37, 37, 76, 497, 497, 708], "ζ = 3/4*": [47, 47, 89, 510, 510, 641], "ζ = 1": [50, 50, 90, 513, 513, 605]}, "(ζ, ζ, 0)": {"ζ = 0": [0, 0, 0, 469, 469, 766], "ζ = 1/4": [31, 38, 54, 489, 495, 752], "ζ = 1/2": [55, 61, 81, 528, 537, 711], "ζ = 3/4": [55, 72, 82, 525, 584, 609], "ζ = 1": [50, 50, 90, 513, 513, 605]}, "(ζ, ζ, ζ)": {"ζ = 0": [0, 0, 0, 469, 469, 766], "ζ = 1/8*": [23, 23, 34, 479, 479, 761], "ζ = 1/4*": [41, 41, 64, 502, 502, 758], "ζ = 3/8*": [52, 52, 85, 524, 524, 757], "ζ = 1/2": [55, 55, 93, 533, 533, 754]}}, "density_of_states": {"bin_width_cm-1": 40, "percent_of_modes": [3, 35, 12, 0, 0, 0, 0, 0, 0, 0, 0, 0, 10, 21, 3, 3, 3, 4, 5, 0]}, "mean_frequency_cm-1": 322, "mean_frequency_by_element_cm-1": {"Rb": 64, "H": 580}, "debye_temperature_of_the_mean_frequency_K": 618, "widest_gap_cm-1": 376, "branch_groups": [{"branches": 3, "range_cm-1": [0, 93], "kinetic_energy_percent": {"Rb": 100}}, {"branches": 3, "range_cm-1": [469, 766], "kinetic_energy_percent": {"H": 100}}], "zero_point_energy_meV_per_atom": 59.9, "vibrational_free_energy_meV_per_atom": {"50 K": 59, "100 K": 53, "200 K": 32, "298 K": 4, "600 K": -118, "1000 K": -336}, "vibrational_entropy_J_per_K_mol_atoms": {"50 K": 7.2, "100 K": 14.7, "200 K": 24.1, "298 K": 31.1, "600 K": 46.0, "1000 K": 58.1}, "isochoric_heat_capacity_J_per_K_mol_atoms": {"50 K": 9.5, "100 K": 11.9, "200 K": 15.8, "298 K": 19.1, "600 K": 23.1, "1000 K": 24.2}, "isochoric_specific_heat_at_298_K_J_per_g_K": 0.442, "mean_on_site_force_constant_N_per_m": {"Rb": 25, "H": 20}, "rms_displacement_along_one_axis_at_298_K_Å": {"Rb": 0.171, "H": 0.212}, "rms_displacement_along_one_axis_at_0_K_Å": {"Rb": 0.059, "H": 0.174}}, "ground_state": {"method": "r²SCAN+rVV10", "program": "dft", "energy_above_hull_meV_per_atom": 0, "magnetic_order": "none"}, "notes_on_the_results": {"notes": ["The zone's boundary is listed only where a wave doubles the cell. The softest mode there has 99% of its kinetic energy on Rb, and moves the atoms mostly across the wavevector. Rb moves furthest.", "The remaining notes are on the crystal's structure and ground state.", "Learned potentials relaxed some other structures of this formula and put them higher, and DFT didn't calculate them, so one may still be lower."]}, "run_times": {"this_property": ["r²SCAN+rVV10 single point, 6 runs: from 7 s (2 atoms, 8×8×8 k-mesh) to 14 s (4 atoms, 256 k-points) on 4 vCPUs (AMD EPYC), summing to 63 s.", "r²SCAN+rVV10 single point, 11 runs: from 7 s (8 atoms, 128 k-points) to 14 s (16 atoms, 64 k-points) on 16 vCPUs (AMD EPYC), summing to 2.1 min.", "r²SCAN DFPT permittivity and Born charges with their ground state (2 atoms, 6×6×6 k-mesh, further k-points of its own for the field's response): 5 s on 4 vCPUs (AMD EPYC).", "phonopy, phonon spectrum and thermal properties from given force constants (2 atoms): 2 s on 4 vCPUs (AMD EPYC).", "phonopy, phonon density of states from given force constants (2 atoms): 5 s on 4 vCPUs (AMD EPYC).", "phonopy, phonon dispersion from given force constants (2 atoms): 2 s on 4 vCPUs (AMD EPYC).", "Together these used 38 vCPU-minutes."]}}